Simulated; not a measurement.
{"formula": "CsYCdF6", "space_group": "Imma", "property": "band gap", "method": {"name": "HSE06, without phonons or spin–orbit coupling, but for the values that name the coupling", "program": "dft"}, "notes": ["Coordinates of k are in the reciprocal axes of the conventional cell."], "structure": {"cell": {"a": 7.938, "b": 8.24, "c": 11.685}, "sites": [["Cs", "4e", 0, 0.25, 0.5712], ["Y", "4a", 0, 0, 0], ["Cd", "4c", 0.25, 0.25, 0.25], ["F", "4e", 0, 0.25, 0.3231], ["F", "4e", 0, 0.25, 0.9366], ["F", "16j", 0.2012, 0.0574, 0.1174]], "relaxed_in": "r²SCAN", "starting_structure": "a calculated one from the Alexandria database"}, "values": {"band_gap_eV": 6.37, "gap_type": "indirect", "valence_top_at": "zone-boundary point k = (0, 0, 1)", "conduction_bottom_at": "Γ", "least_direct_gap_eV": 6.47, "least_direct_gap_at": "Γ", "band_gap_with_spin_orbit_eV": 6.36}, "ground_state": {"method": "r²SCAN", "program": "dft", "energy_above_hull_meV_per_atom": 92, "band_gap_eV": 5.13, "magnetic_order": "none"}, "notes_on_the_results": {"notes": ["The gap with spin–orbit coupling is HSE06's, less the 0.01 eV that the coupling takes from the gap in r²SCAN on this structure."], "on_the_method": {"known_error": "In our tests on 19 halides to which it gave over 6 eV, HSE06 was 2 eV narrower than the measured gap on average."}}, "run_times": {"this_property": ["HSE06 single point with band energies (18 atoms, 16 k-points, bands at 3 k-points): 23 s on 16 vCPUs (Intel Xeon).", "r²SCAN+SOC single point with band energies (18 atoms, 3×3×3 k-mesh, with a search for the band edges over many further k-points): 19 s on 16 vCPUs (Intel Xeon).", "Together these used 11 vCPU-minutes.", "Of these, the runs added for a study of the band edges with spin–orbit coupling (methods run: r²SCAN+SOC) used 5.1 vCPU-minutes.", "A calculation may also rest on runs that weren't added for it."]}}